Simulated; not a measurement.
{"formula": "Fe3Rh", "space_group": "Immm", "property": "Bader charges", "method": {"name": "r²SCAN, with Bader's analysis of the density", "program": "our DFT code", "known_error": "In our tests on over 100 crystals, our DFT code's and VASP's mean charges of an element differed by 0.01 e in the median, and by about 0.3 e at most, in perchlorates, where our DFT code's match a calculation with all the electrons."}, "notes": ["Sites are numbered by element in the order of the structure's list, and are given only where an element's atoms differ by 0.05 e or more.", "A Bader charge is not an oxidation state: in a salt it's usually smaller, and in an alloy it also counts how the atoms share the space.", "Our own script averages the atoms' charges, and gives any maximum of the density on a bond between two like atoms of a non-metal or metalloid to those atoms.", "Electrons between the atoms, as in an electride, count as an atom's unless the density has a maximum there.", "The remaining notes are on the crystal's structure and ground state.", "r²SCAN puts the magnetic metals Cr, Fe and Co too low in energy beside many of their compounds, so one that has been made can seem unstable, most of all where that element is among its competing phases.", "r²SCAN can give a metal moments that are too large, or that the real one lacks, and can choose the wrong order."], "caution": "The crystal's structure or ground state is in some doubt; see the notes after the results.", "values": {"mean_charges_e": {"Fe": 0.27, "Rh": -0.8}, "charges_of_unlike_sites_e": {"Fe1": 0.33, "Fe2": 0.23}, "mean_basin_volumes_Å3": {"Fe": 11.3, "Rh": 16.4}}, "structure": {"cell": {"a": 2.923, "b": 4.146, "c": 8.329}, "sites": [["Fe", "2a", 0, 0, 0], ["Fe", "4j", 0.5, 0, 0.2477], ["Rh", "2c", 0.5, 0.5, 0]], "relaxed_in": "r²SCAN", "starting_structure": "a calculated one from the Alexandria database"}, "ground_state": {"method": "r²SCAN", "program": "our DFT code", "energy_above_hull_meV_per_atom": 17, "magnetic_order": "ferromagnetic"}, "notes_on_the_results": {"notes": ["The remaining notes are on the crystal's structure and ground state.", "The crystal lies 17 meV per atom above another structure of this formula, one from Alexandria in space group P4/mmm.", "The ground state leaves out spin–orbit coupling, which is strong on Rh, and can change or remove the moments, and with them the order and any gap."]}, "run_times": {"this_property": ["Our DFT code, r²SCAN single point with Bader charges (4 atoms, 4,096 k-points, spin-polarised): 51 s on 16 vCPUs (Intel Xeon)."]}}